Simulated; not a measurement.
{"formula": "FeTiV4O12", "space_group": "C2", "property": "altermagnetism and spin splitting", "method": {"name": "r²SCAN+U (U = 2.5 eV on Fe, 1.4 eV on Ti and 1 eV on V)", "program": "dft", "known_error": "Its classing of a given order agreed with a second analysis for all 137 antiferromagnets in our tests, so it is as sure as the calculated order and structure."}, "notes": ["These values belong to the calculated collinear order, which may well not be the real one, and another order would have others.", "The remaining notes are on the crystal's structure and ground state.", "In our tests on oxides, the gap in r²SCAN with a U missed measured ones by 0.5 eV on average, and was about as often too wide as too narrow.", "r²SCAN+U can choose the wrong magnetic order, or give one to a crystal that really has none."], "caution": "The crystal's structure or ground state is in some doubt; see the notes after the results.", "values": {"is_altermagnet": false, "largest_spin_moment_within_a_sphere_μB": 3.46}, "structure": {"cell": {"a": 10.502, "b": 8.936, "c": 5.529, "beta": 108.79}, "sites": [["Fe", "2a", 0, -0.0052, 0], ["Ti", "2b", 0, 0.1675, 0.5], ["V", "4c", 0.2166, 0.6889, 0.0477], ["V", "4c", 0.2191, 0.4819, 0.5706], ["O", "4c", 0.1027, 0.0229, 0.3898], ["O", "4c", 0.1105, 0.165, 0.8641], ["O", "4c", 0.127, 0.3262, 0.468], ["O", "4c", 0.1504, 0.6238, 0.7399], ["O", "4c", 0.1614, 0.5897, 0.2529], ["O", "4c", 0.1823, 0.8766, 0.0723]], "relaxed_in": "r²SCAN+U (U = 2.5 eV on Fe, 1.4 eV on Ti and 1 eV on V)", "starting_structure": "a calculated one from the Alexandria database"}, "ground_state": {"method": "r²SCAN+U", "program": "dft", "energy_above_hull_meV_per_atom": 62, "magnetic_order": "antiferromagnetic", "kind_of_order_is_decided_in_this_method": false}, "notes_on_the_results": {"notes": ["In the calculated order, spins are parallel out to 3.14 Å, and opposed in all of the V2–V2 pairs at 4.41 Å and in all at 4.62 Å. An element's sites are numbered as they come in the structure. The real crystal's pattern can be another.", "It isn't an altermagnet, since a translation takes one spin's atoms to the other's, which makes the two spins' bands the same at every k-point. None of the orders that were searched is one.", "The remaining notes are on the crystal's structure and ground state.", "The magnetic order is undecided, since the lowest states are too close to rank with confidence.", "The gap depends on the order: in r²SCAN+U and on the same k-points, another state, with a net moment of 6.0 μB per formula unit, has a gap that is 0.12 eV narrower."]}}